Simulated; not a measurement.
{"formula": "CdZn4Te5", "space_group": "P3m1", "property": "a calculation that gave no result", "of": {"calculation": "a search for hops in a learned potential", "settings": {"ion": "Te", "by": "interstitial"}}, "method": {"name": "a search for hops in a learned potential, for the crystal as relaxed in r²SCAN+rVV10", "program": "UPET 0.3.1, and the DFT code"}, "notes": ["The remaining notes are on the crystal's structure and ground state.", "The gap in r²SCAN+rVV10 is typically 20 to 30% too narrow, by our tests.", "With spin–orbit coupling a gap in r²SCAN+rVV10 is usually too narrow, so it needn't be nearer the real one than the gap without."], "caution": "The crystal's structure or ground state is in some doubt; see the notes after the results.", "structure": {"cell": {"a": 4.34, "c": 35.983}, "sites": [["Cd", "1a", 0, 0, 0], ["Cd", "1a", 0, 0, 0.2073], ["Zn", "1a", 0, 0, 0.4069], ["Zn", "1a", 0, 0, 0.602], ["Zn", "1a", 0, 0, 0.7971], ["Zn", "1b", "1/3", "2/3", 0.1017], ["Zn", "1b", "1/3", "2/3", 0.3093], ["Zn", "1b", "1/3", "2/3", 0.5044], ["Zn", "1b", "1/3", "2/3", 0.6995], ["Zn", "1b", "1/3", "2/3", 0.8944], ["Te", "1a", 0, 0, 0.0779], ["Te", "1a", 0, 0, 0.2852], ["Te", "1a", 0, 0, 0.4802], ["Te", "1a", 0, 0, 0.6754], ["Te", "1a", 0, 0, 0.8705], ["Te", "1b", "1/3", "2/3", 0.1748], ["Te", "1b", "1/3", "2/3", 0.3827], ["Te", "1b", "1/3", "2/3", 0.5778], ["Te", "1b", "1/3", "2/3", 0.7729], ["Te", "1b", "1/3", "2/3", 0.9675]], "relaxed_in": "r²SCAN+rVV10", "starting_structure": "a calculated one from the Alexandria database"}, "ground_state": {"method": "r²SCAN+rVV10", "program": "dft", "energy_above_hull_meV_per_atom": 18, "magnetic_order": "none"}, "notes_on_the_results": {"notes": ["No barrier is given for interstitial Te, since the learned potential PET-MAD lets the extra Te bond to another, as a neutral atom would and an ion wouldn't, so it may have missed the ion's own hops. So DFT had no sound path to calculate. The search ran in the learned potential PET-MAD, in a supercell of 80 atoms that repeats every 8.7 Å, with the crystal's lattice held. The interstitial and its saddles were then relaxed again in a cell of 320 atoms (17.4 Å), whose energies are given. The potential has no notion of charge. The interstitial can rest in several forms. Form A is at (0.01, 0.28, 0.03), with 2 Cd at 2.77 to 3.02 Å, 1 Zn at 3.13 Å and 2 Te at 2.73 to 3.17 Å (2 atoms of Cd have moved up to 1.1 Å). Form B, which is 0.01 eV higher, is at (0.02, 0.27, 0.24), with 2 Cd at 2.78 to 2.99 Å, 1 Zn at 3.18 Å and 2 Te at 2.73 to 3.15 Å (2 atoms of Cd have moved up to 1.2 Å). Form C, which is 0.23 eV lower, is a pair of Te atoms 2.71 Å apart that share one Te1 site. Form D, which is 0.22 eV lower, is a pair of Te atoms 2.71 Å apart that share one Te2 site. Form E is 0.14 eV higher, F is 0.32 eV higher, G is 0.32 eV higher and H is 0.06 eV higher. Energies are counted from the interstitial's lowest form. The interstitial's lowest hops are one from form C to form C, of 2.13 Å along a, with its saddle at 0.15 eV (0.46 in the smaller cell); one from form A to form A, of 1.15 Å along a, at 0.23 eV in the smaller cell; one from form C to form C, in which 3 atoms move together, by 1.46, 1.40 and 1.40 Å, at 0.25 eV (0.50 in the smaller cell); one from form C to form C, in which the interstitial only turns in place, 2 atoms moving by 0.76 and 0.76 Å, at 0.26 eV in the smaller cell; one from form A to form A, of 1.22 Å along a, at 0.32 eV (0.11 in the smaller cell). A saddle that is given only for the smaller cell couldn't be followed into the larger. Of 45 candidate hops, 25 were followed to a saddle, and 12 of those proved to be several hops in a row. As the potential relaxes them, without DFT, the hops that it followed to a saddle cross the crystal in the ab plane at 0.26 eV, which fails a check and may be far off. That figure doesn't count as a value. Every barrier, place, length and energy here, but the perfect crystal's, comes from structures that the learned potential relaxed and DFT didn't. The potential's own figures are also in doubt, since the interstitial's forms shift against each other by 0.41 eV between supercells of 80 and 320 atoms. Within one search, any second potential only recalculates the energies, with no atom moved, and its figures aren't given here.", "The remaining notes are on the crystal's structure and ground state.", "The ground state's band edges weren't searched for again with spin–orbit coupling, so its gap with that may be too wide."]}, "run_times": {"this_calculation": ["The learned potential PET-MAD, relaxations and nudged elastic bands for an interstitial's hops, then single points of the smaller cell in PET-OMat (81 atoms, at least 25 paths, minima and saddles relaxed again with 321 atoms): 1.9 h on 16 vCPUs (AMD EPYC)."]}}